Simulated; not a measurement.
{"title": "Diffusion of Cr through Re, by vacancies", "series": ["Cr in elemental metals, on the host's site", "Guests in Re, on the host's site"], "method": "Plane-wave PAW DFT in our DFT code, in a neutral periodic cell of the ideal crystal, of fixed size, at 0 K, with no zero-point energy or spin–orbit coupling. The learned potential PET-OMat-S 1.0 proposed starting structures, and gives none of the values. r²SCAN relaxed them with quicker settings: a 2×2×2 k-mesh, a smearing of 0.2 eV, coarser grids, larger cores for a host's late metals, and plane waves that fade out around 390 eV. r²SCAN's energies are single points at those structures, on a 6×6×5 mesh (interpolated from a coarser one) with that cutoff at 510 eV and a search for lower electronic and magnetic states, and are extrapolated from a smearing of 0.1 eV to none. PBEsol, RPBE and optB86b-vdW gave single points on the coarse mesh, with spin only where r²SCAN has moments and with those structures stretched to each one's own lattice, and take r²SCAN's correction for the mesh.", "search": "The potential found 8 forms and tried 36 paths between them. r²SCAN then made 9 relaxations, screened the saddles that could matter by single points, and made 10 climbing-image elastic bands, from bent starts. No saddle's vibrations were calculated. The search allows one vacancy, within 5.0 Å of the guest, and at most one host atom on a wrong site, so it leaves out clusters of vacancies. This is diffusion through the perfect lattice, while in a real film grain boundaries are often much faster.", "definitions": "The migration barrier is the highest saddle of the lowest path found on which the guest can travel without end, over the defect's lowest form. The pair has to travel as a whole, so the vacancy must also get round the guest, or leave it and come back. A binding energy is positive where the two attract. The activation energies are the highest saddle over the lone guest on its site, with and without the cost of making the vacancy, and hold at low temperature while few guests are paired. But where a vacancy costs less than the binding energy, most guests on these sites are paired in equilibrium, so the one with equilibrium vacancies counts from the pair, and equals the migration barrier. Clusters aren't allowed for. A guest that prefers another sort of site has to pay that difference too. A removed host atom joins the host. A relaxation volume is by how much the defect would swell the crystal at a fixed shape (which the bulk modulus also assumes), and directions are on the conventional cell's three axes.", "known_errors": "Against measurements, the main method's activation energies were 7% off on average (0.23 eV, and at worst 32% too low, for Pt in Pt) for self-diffusion in 9 metals, and 6% off on average (0.22 eV, and at worst 17% too high, for Al in Zr) for 14 solutes in Ni, W, Ti and Zr. Differences between guests in one host were off by 0.28 eV, which is 74% of their mean size, and 10 of the 11 over 0.3 eV had the right sign. That misses our mark for the differences. The barrier wasn't checked apart from the other terms. In tests, a final mesh 1.6 times as dense moved 9 barriers by 0.01 eV on average (0.4% of their size, and 0.03 eV at most), and 21 vacancies' formation energies by 0.03 eV on average (1.4% of their size, and 0.13 eV at most). Cells of twice the size moved 14 barriers by 0.09 eV on average (3.0% of their size, and 0.39 eV at most), and 12 vacancies' formation energies by 0.07 eV on average (2.3% of their size, and 0.29 eV at most). VASP in our DFT code's place moved 7 barriers by 0.01 eV on average (0.3% of their size, and 0.02 eV at most), and 4 vacancies' formation energies by 0.01 eV on average (0.3% of their size, and 0.02 eV at most). The search can miss a lower path or form. Of 53 routes that a test searched again, twice as hard and with other potentials, 4 ended with a saddle or a resting form over 0.1 eV lower, and 2 with one that much higher, by up to 23% of the barrier. Binding energies are less sure in proportion. The denser mesh moved 7 of them by 0.03 eV on average (9% of their size, and 0.06 eV at most), and the larger cells moved 10 by 0.04 eV (10%, and 0.14 eV at most).", "host": {"name": "Re", "structure": "hexagonal close-packed", "space_group": "P6_3/mmc (194)", "r²SCAN lattice constants, Å": [2.759, 2.759, 4.46], "r²SCAN bulk modulus, GPa": 387, "supercell": "96 sites, at least 11.04 Å from their images"}, "values": {"migration barrier, eV": {"r²SCAN": 1.58, "PBEsol": 1.52, "RPBE": 1.4, "optB86b-vdW": 1.47}, "vacancy's formation energy, eV": {"r²SCAN": 3.25, "PBEsol": 3.49, "RPBE": 3.13, "optB86b-vdW": 3.34}, "activation energy with equilibrium vacancies, eV": {"r²SCAN": 4.72, "PBEsol": 4.92, "RPBE": 4.44, "optB86b-vdW": 4.72}, "binding energy of the lowest pair, eV": {"r²SCAN": 0.12, "PBEsol": 0.09, "RPBE": 0.09, "optB86b-vdW": 0.08}, "activation energy at a fixed concentration of vacancies, eV": {"r²SCAN": 1.47, "PBEsol": 1.43, "RPBE": 1.31, "optB86b-vdW": 1.39}, "r²SCAN binding energy of a pair 4.77 Å apart, partly with the quicker settings, eV": 0.03, "the path's highest hop that moves the guest": {"in which": "the guest moves 2.58 Å", "its top over the lowest pair, eV": {"r²SCAN": 1.07, "PBEsol": 1.18, "RPBE": 1.0, "optB86b-vdW": 1.14}}, "directions": "That barrier is for travel in all three dimensions.", "agreement": "r²SCAN, PBEsol, RPBE and optB86b-vdW put the migration barrier from 1.40 to 1.58 eV, a spread of 11% of r²SCAN's value."}, "rates": {"about": "Each is log₁₀ of a rate in s⁻¹, as ν exp(−E/kT) with that functional's energy. ν is 2.4 THz, the frequency in a sine-shaped well of the limiting hop's r²SCAN height, length and mass. That leaves out the entropy and the number of equivalent hops, which can add two or more decades, and an error of 0.1 eV is 0.75 decades at 400 °C.", "one pair's passages over the highest saddle": {"100 °C": {"r²SCAN": -9.0, "PBEsol": -8.1, "RPBE": -6.5, "optB86b-vdW": -7.5}, "400 °C": {"r²SCAN": 0.5, "PBEsol": 1.0, "RPBE": 1.9, "optB86b-vdW": 1.4}, "800 °C": {"r²SCAN": 4.9, "PBEsol": 5.3, "RPBE": 5.8, "optB86b-vdW": 5.5}}, "one guest atom's, with equilibrium vacancies": {"100 °C": {"r²SCAN": -51.4, "PBEsol": -54.1, "RPBE": -47.6, "optB86b-vdW": -51.4}, "400 °C": {"r²SCAN": -23.0, "PBEsol": -24.5, "RPBE": -20.9, "optB86b-vdW": -23.0}, "800 °C": {"r²SCAN": -9.8, "PBEsol": -10.7, "RPBE": -8.5, "optB86b-vdW": -9.8}}}, "the lowest form, in r²SCAN": {"form": "The guest is on a site of Re, 0.1 Å from its centre. Empty site: Re (4.6 Å from the guest).", "guest's nearest atoms' distances, Å": {"Re": [2.67, 2.68, 2.68, 2.74, 2.74, 2.74, 2.74, 2.75, 2.75, 2.82, 2.82, 2.82]}, "guest's Bader charge, e": 0.75, "guest's Bader volume, Å³": 9.9, "guest's moment, μB": 2.18, "relaxation volume, Å³": -6.2, "guest's moment in the other methods, μB": {"PBEsol": 0.0, "RPBE": 1.11, "optB86b-vdW": 0.0}, "atoms around the guest (x y z from it, Å)": "Re 1.38 -0.80 -2.14; Re -1.39 -0.80 -2.14; Re 0.00 1.61 -2.14; Re 2.74 0.00 0.15; Re 1.37 -2.37 0.15; Re -1.38 -2.37 0.14; Re 1.36 2.38 0.14; Re -2.74 -0.01 0.14; Re -1.37 2.38 0.14; Re 1.33 -0.77 2.36; Re -1.34 -0.77 2.36; Re 0.00 1.55 2.36"}, "the highest saddle, in r²SCAN": {"on a hop in which": "an atom of Re moves 2.66 Å", "that atom's nearest atoms' distances, Å": {"Cr": [2.47], "Re": [2.52, 2.55, 2.57, 2.94, 2.97, 3.07, 3.09]}, "guest's nearest atoms' distances, Å": {"Re": [2.47, 2.62, 2.64, 2.66, 2.67, 2.69, 2.7, 2.72, 2.75, 2.79, 2.89]}, "guest's Bader charge, e": 0.67, "guest's Bader volume, Å³": 9.9, "guest's moment, μB": 1.52, "relaxation volume, Å³": -5.5, "guest's moment in the other methods, μB": {"PBEsol": 0.0, "RPBE": 0.0, "optB86b-vdW": 0.0}, "atoms around the guest (x y z from it, Å)": "Re -2.17 -0.37 -1.13; Re 1.24 -0.83 2.16; Re 2.64 -0.01 -0.08; Re -0.14 1.58 2.14; Re 1.21 2.38 -0.10; Re 1.16 -0.78 -2.30; Re 1.24 -2.39 -0.09; Re -1.55 -0.78 2.10; Re -0.18 1.50 -2.29; Re -1.56 2.31 -0.09; Re -1.46 -2.50 0.00"}, "path": {"about": "Energies here are r²SCAN's with the quicker settings, over form A, which is the lowest with the final ones. These hops can be repeated without end, and each round advances the guest by 2.23 Å along [0 0 1] on average.", "forms": {"A": {"energy, eV": 0.0, "form": "The guest is on a site of Re, 0.1 Å from its centre. Empty site: Re (4.6 Å from the guest)."}, "B": {"energy, eV": 0.12, "form": "The guest is on a site of Re, 0.03 Å from its centre. Empty site: Re (2.7 Å from the guest)."}, "C": {"energy, eV": 0.16, "form": "The guest is on a site of Re, 0.08 Å from its centre. Empty site: Re (2.7 Å from the guest)."}}, "hops": [{"from": "B", "to": "C", "in which": "an atom of Re moves 2.66 Å", "top, eV": 1.71}, {"from": "C", "to": "C", "in which": "the guest moves 2.58 Å", "top, eV": 1.19}, {"from": "C", "to": "B", "in which": "an atom of Re moves 2.66 Å", "top, eV": 1.71}]}, "run_times": ["r²SCAN relaxation of the perfect supercell, in our DFT code (96 atoms): 49 s on 16 vCPUs (AMD EPYC).", "r²SCAN single points at the full cutoff, on the fine mesh with a search for lower electronic states, and on the coarse mesh, in our DFT code, 2 runs (95 to 96 atoms): 937 to 1,024 s each on 16 vCPUs (AMD EPYC).", "single points in PBEsol, RPBE, optB86b-vdW, in our DFT code, 2 runs (95 to 96 atoms): 264 to 267 s each on 8 vCPUs (AMD EPYC).", "relaxations of a reference crystal or molecule in each functional, in our DFT code, 4 runs (2 atoms): 7 to 24 s each on 8 vCPUs (AMD EPYC).", "a search for forms and paths with the learned potential PET-OMat-S 1.0, which only proposes structures (95 atoms): 266 s on 8 vCPUs (AMD EPYC).", "a stretch of the search for the lowest path, which is many r²SCAN relaxations and elastic bands, in our DFT code (95 atoms): 341 s on one H100.", "r²SCAN single points at the full cutoff, on the fine mesh with a search for lower electronic states, and on the coarse mesh, in our DFT code, 8 runs (95 to 96 atoms): 28 to 33 s each on one H100.", "single points in PBEsol, RPBE, optB86b-vdW, in our DFT code, 2 runs (95 to 96 atoms): 32 to 187 s each on one H100.", "a search for single sites' forms with the learned potential PET-OMat-S 1.0, which only proposes structures, 2 runs (95 to 96 atoms): 36 to 129 s each on 4 vCPUs (AMD EPYC, Intel Xeon).", "r²SCAN relaxations of one site, in our DFT code, 2 runs (95 to 96 atoms): 41 to 319 s each on 8 vCPUs (AMD EPYC, Intel Xeon 6975P-C)."]}